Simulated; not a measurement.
{"formula": "KVBr3", "space_group": "P6_3/mmc", "property": "effective masses", "method": {"name": "r²SCAN+U+rVV10 without spin–orbit coupling or phonons, as the bare bands' conductivity masses, averaged over each edge's carriers at 300 K", "program": "The DFT code and BoltzTraP2 26.3.1"}, "notes": ["A carrier's mass is the harmonic mean over directions.", "The distance to the next band is the least at one k-point, among the states within 0.1 eV of the edge.", "The masses are averaged over magnetic domains.", "The moments are held in their order, which a real crystal may have lost at 300 K. Another order, even of nearly the same energy, can halve or double a heavy mass.", "These masses can depend strongly on the U, and with the same U two codes differed by a quarter in one of our tests. Real carriers in such a crystal may hop as small polarons, which are left out.", "The remaining notes are on the crystal's structure and ground state.", "In our tests on five chlorides and bromides, the gap in r²SCAN with a U was up to 1.5 eV too narrow.", "r²SCAN+U+rVV10 can choose the wrong magnetic order, or give one to a crystal that really has none."], "caution": "Some of these results are doubtful; see the notes after them.", "values": {"electron_mass_mₑ": 4.5, "electron_masses_by_direction_mₑ": {"in the ab plane": 3.2, "along c": 19}, "electron_density_of_states_mass_mₑ": 9.7, "effective_density_of_conduction_states_at_300_K_per_cm3": 7.6e+20, "distance_to_the_next_conduction_band_of_its_spin_eV": 0.0, "hole_mass_mₑ": 5.9, "hole_masses_by_direction_mₑ": {"in the ab plane": 6.9, "along c": 4.7}, "hole_density_of_states_mass_mₑ": 11, "effective_density_of_valence_states_at_300_K_per_cm3": 8.8e+20, "distance_to_the_next_valence_band_of_its_spin_eV": 0.0}, "structure": {"cell": {"a": 7.314, "c": 6.231}, "sites": [["K", "2c", "1/3", "2/3", 0.25], ["V", "2a", 0, 0, 0], ["Br", "6h", 0.8328, 0.6656, 0.25]], "relaxed_in": "r²SCAN+U+rVV10 (U = 1 eV on V)", "starting_structure": "a guess, made by putting other elements into another crystal's structure, and relaxing or resizing it with learned potentials"}, "ground_state": {"method": "r²SCAN+U+rVV10", "program": "dft", "energy_above_hull_meV_per_atom": 19, "magnetic_order": "antiferromagnetic"}, "notes_on_the_results": {"notes": ["The magnetic cell is twice as large as the crystal's primitive cell. That folds the bands, so the next band can be the same one, brought from another wavevector.", "The remaining notes are on the crystal's structure and ground state.", "The crystal lies 19 meV per atom above another structure of this formula, one built by analogy with a form of KMnBr₃, in space group Pnma."], "on_the_method": {"known_error": "We have no test on magnets or on bands as narrow as its electrons' and holes', whose masses depend strongly on the functional and the U, and whose real carriers often hop as small polarons."}}, "run_times": {"this_property": ["r²SCAN+U+rVV10 single point with band energies, 6 runs (20 atoms, 90 k-points, spin-polarised): from 22 s (bands at 27 k-points) to 2.5 min (bands at 256 k-points) on 16 vCPUs (Intel Xeon), summing to 9.0 min.", "BoltzTraP2, band interpolation and Boltzmann transport (20 atoms, 22 bands, 414 irreducible k-points): 7 s on 4 vCPUs (AMD EPYC).", "Together these used 2.4 vCPU-hours."]}}